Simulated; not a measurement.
{"formula": "MgCO3", "space_group": "R-3c", "property": "the electronic and static permittivities, Born charges and optical vibrations at Γ", "method": {"name": "the dielectric response, starting from the crystal as relaxed in RPBE", "program": "our DFT code", "run_in": "RPBE", "as_run": ["Our DFT code calculated the response to a field and the vibrations at Γ by perturbation theory in RPBE, for the relaxed crystal."], "by_quantity": ["birefringence: RPBE, of the electrons alone, at long wavelengths; in size", "refractive index: RPBE, of the electrons alone, at long wavelengths"], "in_general": "Perturbation theory gives the electronic permittivity and, except in most magnets, the Born charges. Where it can't take the ground state's functional, another stands in. Harmonic vibrations give the ions' part. Against measurements, r²SCAN's electronic permittivity was typically 5% off (HSE06's 2%), at worst 31% high or 66% low, and the top frequency 3%. Across 120 crystals, r²SCAN's static permittivity was typically 4% off below 20, and 21% above. Our DFT code gives the electrons' response and force constants. A repeat uses VASP. Our own scripts take slopes where runs give only forces or Berry phases, impose symmetry and sum rules, find the modes, and apply Gonze and Lee's formulas."}, "notes": ["Our DFT code calculated the response to a field and the vibrations at Γ by perturbation theory in RPBE, for the relaxed crystal."], "structure": {"cell": {"a": 4.735, "c": 15.573}, "sites": [["Mg", "6b", 0, 0, 0], ["C", "6a", 0, 0, 0.25], ["O", "18e", 0.2745, 0, 0.25]], "relaxed_in": "RPBE", "starting_structure": "a measured one from the Crystallography Open Database"}, "values": {"electronic_permittivity": 2.71, "static_permittivity": 7.8, "refractive_index": 1.646, "birefringence": 0.194, "lowest_optical_vibration_at_Γ_in_cm⁻¹": 185, "highest_vibration_at_Γ_without_the_longitudinal_shift_in_cm⁻¹": 1389, "highest_vibration_at_Γ_with_the_longitudinal_shift_in_cm⁻¹": 1528}, "notes_on_the_results": {"notes": ["Electronic permittivity ε∞, with the ions held: 2.92 in the plane of a and b and 2.29 along c, with a mean of 2.71. Well below the gap and above the vibrations, the mean gives a refractive index of 1.646, and the birefringence is 0.194, with the lower index for a field along c.", "Born charges in e, as means over directions: Mg +2.28, C +2.14 (principal values +0.39, +3.02 and +3.02), O −1.48 (principal values −2.42, −1.21 and −0.79).", "Static permittivity, with the ions free and the cell held: 8.39 in the plane of a and b and 6.55 along c, with a mean of 7.78. Of the 5.07 that the ions add to the mean, 2.37 comes from the vibration at 301 cm⁻¹ (kinetic energy 58% Mg and 38% O), 1.00 from that at 216 cm⁻¹ (53% O and 44% Mg) and 0.67 from that at 219 cm⁻¹ (85% O and 14% Mg). The polar vibrations' mean frequency, weighted by what each adds and taken over inverse squares, is 273 cm⁻¹.", "Optical vibrations at Γ, without the longitudinal shift, run from 185 to 1389 cm⁻¹, and number 27. The lowest one's kinetic energy is 82% O and 18% C, and the highest one's 75% C and 25% O. With the field that a long polar wave brings, the highest frequency in any direction is 1528 cm⁻¹."]}, "run_times": {"this_calculation": ["Our DFT code, RPBE DFPT Γ-point phonons, permittivity and Born charges with their ground state (10 atoms, 108 k-points): 2.1 min on 4 vCPUs (Intel Xeon)."]}}